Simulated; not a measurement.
{"formula": "TlGd2CuS4", "space_group": "Cmcm", "property": "electric field gradients and quadrupole couplings", "method": {"name": "r²SCAN", "program": "dft", "known_error": "In our tests on 74 crystals, none a known magnet or with a U, 83 quadrupole couplings lay typically 10% from the measured ones, but small ones can be far off, and in four salts with nearly degenerate d orbitals Fe's Mössbauer splittings were mostly 1.6 to 3 times too large."}, "notes": ["The gradients are for atoms at rest. Vzz is the tensor's principal value of largest size. A coupling is the size of eQVzz/h, for the isotope's tabulated quadrupole moment Q (Stone, IAEA, INDC(NDS)-0833, 2021). A site's number counts its element's sites in the structure's order.", "Spin–orbit coupling is left out, which can move the gradients at and beside Tl and Gd. In our tests it moved some heavy elements' by next to nothing, and Bi's in Bi₂Se₃ by over half.", "The gradient at Gd is less sure than the known error says: in our tests on three metals, Gd's was 0.4 to 1.6 times the measured one.", "We haven't compared a gradient at Tl with measurement, so the known error doesn't cover it.", "The gradients are those of the magnetic state, whose order, uneven filling of the orbitals or slight distortion can give a site a gradient or an asymmetry that the structure's symmetry forbids. Where it makes a site's atoms differ, the largest is given. An NQR line leaves out the hyperfine field of that order, which would split it.", "The remaining notes are on the crystal's structure and ground state.", "r²SCAN can choose the wrong magnetic order, or give one to a crystal that really has none."], "caution": "Some of these results are doubtful; see the notes after them.", "values": {"sites": {"Tl": {"Vzz_1e21_V_per_m2": 6.09, "asymmetry": 0.31}, "Gd": {"Vzz_1e21_V_per_m2": 1.99, "asymmetry": 0.35, "isotope": "155Gd", "quadrupole_coupling_size_MHz": 61.1, "highest_NQR_line_MHz": 31.2}, "Cu": {"Vzz_1e21_V_per_m2": -2.06, "asymmetry": 0.63, "Vzz_axis": "along a", "isotope": "63Cu", "quadrupole_coupling_size_MHz": 11.0, "highest_NQR_line_MHz": 5.83}, "S1": {"Vzz_1e21_V_per_m2": 1.29, "asymmetry": 0.86, "isotope": "33S", "quadrupole_coupling_size_MHz": 2.16, "highest_NQR_line_MHz": 1.2}, "S2": {"Vzz_1e21_V_per_m2": 5.14, "asymmetry": 0.78, "isotope": "33S", "quadrupole_coupling_size_MHz": 8.63, "highest_NQR_line_MHz": 4.73}, "S3": {"Vzz_1e21_V_per_m2": 2.94, "asymmetry": 0.65, "isotope": "33S", "quadrupole_coupling_size_MHz": 4.93, "highest_NQR_line_MHz": 2.64}}}, "structure": {"cell": {"a": 3.987, "b": 13.68, "c": 13.801}, "sites": [["Tl", "4c", 0, 0.1059, 0.25], ["Gd", "8f", 0, 0.3658, 0.0619], ["Cu", "4c", 0, 0.834, 0.25], ["S", "4a", 0, 0, 0], ["S", "4c", 0, 0.4266, 0.25], ["S", "8f", 0, 0.2619, 0.6114]], "relaxed_in": "r²SCAN", "starting_structure": "a guess, made by putting other elements into another crystal's structure, and relaxing or resizing it with learned potentials"}, "ground_state": {"method": "r²SCAN", "program": "dft", "energy_above_hull_meV_per_atom": 0, "magnetic_order": "antiferromagnetic"}, "notes_on_the_results": {"notes": ["By Löwdin's projections, Cu's d orbitals hold 9.76 electrons, and dxy + dx²−y² − (dxz + dyz)/2 − dz² is −0.02, with z along the axis of Vzz. These counts move charge from anions to cations, so they compare only between sites with like neighbours, and to about 0.03 electron. A positive imbalance makes Vzz more positive, but uneven p orbitals, which aren't counted, often outweigh it.", "Where the asymmetry is near 1, Vzz's sign and axis say little.", "The remaining notes are on the crystal's structure and ground state.", "Without spin–orbit coupling, a narrow gap in r²SCAN of a compound of Sb, Te, Hg or Tl can be too wide as well as too narrow."]}, "run_times": {"this_property": ["r²SCAN single point with electric field gradients (16 atoms, 96 k-points, spin-polarised): 82 s on 16 vCPUs (Intel Xeon).", "r²SCAN single point (16 atoms, 96 k-points, spin-polarised): 1.9 min on 16 vCPUs (Intel Xeon).", "Together these used 53 vCPU-minutes."]}}